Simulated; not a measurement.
{"series": "Guests put into the same voids of amorphous TiSi", "what_changes": "the guest", "about": "These values are gathered from the members' own records, and the series may have further members that aren't given here. A pair of members is compared in the methods that have both. The methods disagree on it if two put it in opposite orders, each by more than any stated margin, and it's otherwise too close to tell if one is within that margin. Signs are counted likewise. A percentage is null where the mean size is within the margin. Agreement between methods doesn't show that they're right.", "quantities": [{"quantity": "the mean solution energy of an extra atom that was put into a void, against its element, in eV", "methods_and_checks": ["Plane-wave PAW DFT, on paths that a learned potential proposed, in cells of 100 to 120 atoms that learned potentials quenched. The other methods are single points on them, and PBEsol's and RPBE's are scaled to their own volumes. This missed its check. It rests on three loose measurements of Cu's activation energy, with a mark of 25% on average. The last probably includes the energy of solution, and our mean top over the element is 58% under it. We found no value that we could use for amorphous Ta–N, Ta–Si–N, Ti–Si–N, W–N or a carbide. In 32 scored cases in metallic glasses the same barrier was on average 53% off, and too low in all. So these single hops' barriers and rates shouldn't be taken for those of long-range diffusion. No solution energy was checked. Sites differ, so in nitrides and carbides a case's mean solution energy has a standard error of about 0.24 eV (34% of its typical size), and its mean barrier one of 0.23 eV (18%). In other hosts those are 0.16 eV (26%) and 0.18 eV (16%)."], "members": [{"member": "Li", "note": "In 1 of 6 places it took a host atom's site.", "r²SCAN": 0.49, "PBEsol": 0.51, "RPBE": 0.49}, {"member": "Be", "note": "Its record has doubts on 1 of 6 places.", "RPBE": 0.0}, {"member": "B", "note": "In 1 of 6 places it took a host atom's site. Its record has doubts on 1 of 6 places.", "r²SCAN": 0.04, "PBEsol": -0.05, "RPBE": 0.07}, {"member": "Na", "note": "In 3 of 6 places it took a host atom's site.", "r²SCAN": 1.78, "PBEsol": 2.01, "RPBE": 1.91}, {"member": "Mg", "note": "In 3 of 6 places it took a host atom's site.", "r²SCAN": 1.09, "PBEsol": 1.15, "RPBE": 1.06}, {"member": "Al", "note": "In 1 of 6 places it took a host atom's site. Its record has doubts on 1 of 6 places.", "r²SCAN": 0.57, "PBEsol": 0.59, "RPBE": 0.54}, {"member": "Si", "note": "In 1 of 6 places it took a host atom's site.", "r²SCAN": 0.38, "PBEsol": 0.19, "RPBE": 0.33}, {"member": "P", "note": "In 2 of 6 places it took a host atom's site. Its record has doubts on 1 of 6 places.", "r²SCAN": -0.4, "PBEsol": -0.54, "RPBE": -0.29}, {"member": "Ti", "PBEsol": -0.21, "RPBE": -0.16}, {"member": "Cr"}, {"member": "Mn"}, {"member": "Co"}, {"member": "Ni"}, {"member": "Cu", "note": "In 1 of 6 places it took a host atom's site. Its record has doubts on 1 of 6 places.", "r²SCAN": -0.01, "PBEsol": -0.01, "RPBE": 0.04}, {"member": "Zn", "note": "In 1 of 6 places it took a host atom's site.", "r²SCAN": 0.55, "PBEsol": 0.55, "RPBE": 0.61}, {"member": "Ga", "note": "In 4 of 6 places it took a host atom's site.", "r²SCAN": 0.6, "PBEsol": 0.53, "RPBE": 0.64}, {"member": "Ge", "note": "In 4 of 6 places it took a host atom's site.", "r²SCAN": 0.51, "PBEsol": 0.37, "RPBE": 0.53}, {"member": "Y", "note": "In 4 of 6 places it took a host atom's site.", "r²SCAN": 0.03, "PBEsol": 0.09, "RPBE": 0.06}, {"member": "Zr", "note": "In 3 of 6 places it took a host atom's site.", "r²SCAN": -0.54, "PBEsol": -0.42, "RPBE": -0.49}, {"member": "Nb", "note": "In 2 of 6 places it took a host atom's site.", "PBEsol": 0.04}, {"member": "Mo", "note": "In 1 of 6 places it took a host atom's site. Its record has doubts on 3 of 6 places.", "r²SCAN": -0.07, "RPBE": -0.04}, {"member": "Ru", "note": "In 1 of 6 places it took a host atom's site. Its record has doubts on 1 of 6 places.", "r²SCAN": -1.14, "PBEsol": -0.97, "RPBE": -1.03}, {"member": "Rh", "note": "In 1 of 6 places it took a host atom's site.", "r²SCAN": -1.45, "PBEsol": -1.34, "RPBE": -1.34}, {"member": "Pd", "note": "In 2 of 6 places it took a host atom's site.", "r²SCAN": -0.72, "PBEsol": -0.72, "RPBE": -0.67}, {"member": "Ag", "note": "In 1 of 6 places it took a host atom's site. Its record has doubts on 1 of 6 places.", "r²SCAN": 1.24, "PBEsol": 1.08, "RPBE": 1.19}, {"member": "In", "note": "In 4 of 6 places it took a host atom's site. Its record has doubts on 2 of 6 places.", "r²SCAN": 1.2, "PBEsol": 1.25, "RPBE": 1.33}, {"member": "Sn", "note": "In 4 of 6 places it took a host atom's site.", "r²SCAN": 1.08, "PBEsol": 1.1, "RPBE": 1.13}, {"member": "Sb", "note": "In 5 of 6 places it took a host atom's site.", "r²SCAN": 0.93, "PBEsol": 0.84, "RPBE": 0.97}, {"member": "La", "note": "In 5 of 6 places it took a host atom's site. Its record has doubts on 1 of 6 places.", "r²SCAN": 0.97, "PBEsol": 0.9, "RPBE": 0.82}, {"member": "Hf", "note": "In 2 of 6 places it took a host atom's site.", "r²SCAN": -0.29, "PBEsol": -0.2, "RPBE": -0.23}, {"member": "Ta", "note": "In 2 of 6 places it took a host atom's site.", "r²SCAN": -0.15}, {"member": "W", "note": "In 1 of 6 places it took a host atom's site.", "r²SCAN": 0.39, "PBEsol": 0.41, "RPBE": 0.4}, {"member": "Re", "note": "In 1 of 6 places it took a host atom's site.", "PBEsol": 0.1, "RPBE": 0.06}, {"member": "Ir", "note": "In 1 of 6 places it took a host atom's site.", "r²SCAN": -1.49, "PBEsol": -1.29, "RPBE": -1.34}, {"member": "Pt", "r²SCAN": -1.35, "PBEsol": -1.23, "RPBE": -1.22}, {"member": "Au", "note": "In 1 of 6 places it took a host atom's site.", "r²SCAN": 0.5, "PBEsol": 0.42, "RPBE": 0.49}, {"member": "Bi", "note": "In 6 of 6 places it took a host atom's site.", "r²SCAN": 1.67, "PBEsol": 1.48, "RPBE": 1.62}]}, {"quantity": "the mean barrier of the lowest single hop that was found from where it came to rest, in eV", "methods_and_checks": ["Plane-wave PAW DFT, on paths that a learned potential proposed, in cells of 100 to 120 atoms that learned potentials quenched. The other methods are single points on them, and PBEsol's and RPBE's are scaled to their own volumes. This missed its check. It rests on three loose measurements of Cu's activation energy, with a mark of 25% on average. The last probably includes the energy of solution, and our mean top over the element is 58% under it. We found no value that we could use for amorphous Ta–N, Ta–Si–N, Ti–Si–N, W–N or a carbide. In 32 scored cases in metallic glasses the same barrier was on average 53% off, and too low in all. So these single hops' barriers and rates shouldn't be taken for those of long-range diffusion. No solution energy was checked. Sites differ, so in nitrides and carbides a case's mean solution energy has a standard error of about 0.24 eV (34% of its typical size), and its mean barrier one of 0.23 eV (18%). In other hosts those are 0.16 eV (26%) and 0.18 eV (16%)."], "members": [{"member": "Li", "note": "In 1 of 6 places it took a host atom's site.", "r²SCAN": 1.17, "PBEsol": 1.19, "RPBE": 1.1}, {"member": "Be", "note": "Its record has doubts on 1 of 6 places.", "r²SCAN": 0.99, "PBEsol": 0.97, "RPBE": 0.92}, {"member": "B", "note": "In 1 of 6 places it took a host atom's site. Its record has doubts on 1 of 6 places.", "r²SCAN": 0.81, "PBEsol": 0.81, "RPBE": 0.75}, {"member": "Na", "note": "In 3 of 6 places it took a host atom's site.", "r²SCAN": 1.6, "PBEsol": 1.53, "RPBE": 1.46}, {"member": "Mg", "note": "In 3 of 6 places it took a host atom's site.", "r²SCAN": 1.16, "PBEsol": 1.22, "RPBE": 1.1}, {"member": "Al", "note": "In 1 of 6 places it took a host atom's site. Its record has doubts on 1 of 6 places.", "r²SCAN": 1.05, "PBEsol": 1.0, "RPBE": 0.93}, {"member": "Si", "note": "In 1 of 6 places it took a host atom's site.", "r²SCAN": 0.97, "PBEsol": 0.94, "RPBE": 0.88}, {"member": "P", "note": "In 2 of 6 places it took a host atom's site. Its record has doubts on 1 of 6 places.", "r²SCAN": 0.8, "PBEsol": 0.83, "RPBE": 0.73}, {"member": "Ti", "PBEsol": 1.33, "RPBE": 1.25}, {"member": "Cr"}, {"member": "Mn"}, {"member": "Co"}, {"member": "Ni"}, {"member": "Cu", "note": "In 1 of 6 places it took a host atom's site. Its record has doubts on 1 of 6 places.", "PBEsol": 1.4, "RPBE": 1.27}, {"member": "Zn", "note": "In 1 of 6 places it took a host atom's site.", "r²SCAN": 0.96, "PBEsol": 0.96, "RPBE": 0.88}, {"member": "Ga", "note": "In 4 of 6 places it took a host atom's site.", "r²SCAN": 0.99, "PBEsol": 0.98, "RPBE": 0.9}, {"member": "Ge", "note": "In 4 of 6 places it took a host atom's site.", "r²SCAN": 1.24, "PBEsol": 1.21, "RPBE": 1.11}, {"member": "Y", "note": "In 4 of 6 places it took a host atom's site.", "r²SCAN": 2.31, "PBEsol": 2.45, "RPBE": 2.19}, {"member": "Zr", "note": "In 3 of 6 places it took a host atom's site.", "r²SCAN": 2.44, "PBEsol": 2.37, "RPBE": 2.24}, {"member": "Nb", "note": "In 2 of 6 places it took a host atom's site.", "r²SCAN": 1.38, "PBEsol": 1.34, "RPBE": 1.25}, {"member": "Mo", "note": "In 1 of 6 places it took a host atom's site. Its record has doubts on 3 of 6 places.", "r²SCAN": 1.73, "PBEsol": 1.65, "RPBE": 1.58}, {"member": "Ru", "note": "In 1 of 6 places it took a host atom's site. Its record has doubts on 1 of 6 places.", "PBEsol": 1.4, "RPBE": 1.27}, {"member": "Rh", "note": "In 1 of 6 places it took a host atom's site.", "r²SCAN": 1.54, "PBEsol": 1.57, "RPBE": 1.45}, {"member": "Pd", "note": "In 2 of 6 places it took a host atom's site.", "r²SCAN": 1.14, "PBEsol": 1.14, "RPBE": 1.05}, {"member": "Ag", "note": "In 1 of 6 places it took a host atom's site. Its record has doubts on 1 of 6 places.", "r²SCAN": 0.98, "PBEsol": 0.99, "RPBE": 0.9}, {"member": "In", "note": "In 4 of 6 places it took a host atom's site. Its record has doubts on 2 of 6 places.", "r²SCAN": 1.85, "PBEsol": 1.91, "RPBE": 1.71}, {"member": "Sn", "note": "In 4 of 6 places it took a host atom's site.", "r²SCAN": 1.73, "PBEsol": 1.81, "RPBE": 1.58}, {"member": "Sb", "note": "In 5 of 6 places it took a host atom's site.", "r²SCAN": 1.76, "PBEsol": 1.81, "RPBE": 1.6}, {"member": "La", "note": "In 5 of 6 places it took a host atom's site. Its record has doubts on 1 of 6 places.", "r²SCAN": 2.17, "PBEsol": 2.33, "RPBE": 2.1}, {"member": "Hf", "note": "In 2 of 6 places it took a host atom's site.", "r²SCAN": 2.1, "PBEsol": 2.06, "RPBE": 1.94}, {"member": "Ta", "note": "In 2 of 6 places it took a host atom's site.", "r²SCAN": 1.4, "PBEsol": 1.32, "RPBE": 1.26}, {"member": "W", "note": "In 1 of 6 places it took a host atom's site.", "r²SCAN": 1.63, "PBEsol": 1.53, "RPBE": 1.48}, {"member": "Re", "note": "In 1 of 6 places it took a host atom's site.", "r²SCAN": 1.41, "PBEsol": 1.43, "RPBE": 1.34}, {"member": "Ir", "note": "In 1 of 6 places it took a host atom's site.", "PBEsol": 1.76, "RPBE": 1.62}, {"member": "Pt", "r²SCAN": 1.33, "PBEsol": 1.34, "RPBE": 1.23}, {"member": "Au", "note": "In 1 of 6 places it took a host atom's site.", "r²SCAN": 0.99, "PBEsol": 0.95, "RPBE": 0.88}, {"member": "Bi", "note": "5 of 6 places gave a value. In 6 of 6 places it took a host atom's site.", "r²SCAN": 1.94, "PBEsol": 1.94, "RPBE": 1.73}]}, {"quantity": "the mean energy at that hop's top, against the guest's element, in eV", "methods_and_checks": ["Plane-wave PAW DFT, on paths that a learned potential proposed, in cells of 100 to 120 atoms that learned potentials quenched. The other methods are single points on them, and PBEsol's and RPBE's are scaled to their own volumes. This missed its check. It rests on three loose measurements of Cu's activation energy, with a mark of 25% on average. The last probably includes the energy of solution, and our mean top over the element is 58% under it. We found no value that we could use for amorphous Ta–N, Ta–Si–N, Ti–Si–N, W–N or a carbide. In 32 scored cases in metallic glasses the same barrier was on average 53% off, and too low in all. So these single hops' barriers and rates shouldn't be taken for those of long-range diffusion. No solution energy was checked. Sites differ, so in nitrides and carbides a case's mean solution energy has a standard error of about 0.24 eV (34% of its typical size), and its mean barrier one of 0.23 eV (18%). In other hosts those are 0.16 eV (26%) and 0.18 eV (16%)."]}]}